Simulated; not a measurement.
{"formula": "ZnO", "space_group": "P6_3mc", "property": "relaxed structure and ground state", "method": {"name": "vdW-DF-cx", "program": "VASP 6.6.1", "in_general": "The crystal is relaxed with density functional theory in VASP, a plane-wave PAW code, using vdW-DF-cx, a nonlocal van der Waals functional, with spin. DFT starts from a learned potential's guess (PET-MAD or PET-OMat) where that lies near the starting structure, and from the starting structure too where the guess goes far. A few collinear magnetic orders are tried wherever a moment survives, and the relaxation keeps the starting symmetry unless such an order lowers it. All this is at 0 K, for perfectly ordered crystals, without zero-point energy, spin–orbit coupling or a Hubbard U. VASP gives the energies, forces and stresses, and our own optimiser moves the atoms and the cell, with the stress corrected for the finite cutoff."}, "structure": {"cell": {"a": 3.238, "c": 5.233}, "sites": [["Zn", "2b", "1/3", "2/3", 0], ["O", "2b", "1/3", "2/3", 0.3786]], "relaxed_in": "vdW-DF-cx", "starting_structure": "a measured one from the Crystallography Open Database", "before_relaxation": {"space_group": "P6_3mc", "cell": {"a": 3.249, "c": 5.206}, "sites": [["Zn", "2b", "1/3", "2/3", 0], ["O", "2b", "1/3", "2/3", 0.379]]}}, "values": {"volume_Å3_per_atom": 11.88, "density_g_per_cm3": 5.69, "formation_energy_eV_per_atom": -1.503, "band_gap_eV": 0.77, "least_direct_gap_eV": 0.77, "magnetic_order": "none"}, "measured": ["Measured at 298 K: a = 3.249 Å and c = 5.206 Å (Schreyer et al., Journal of Applied Crystallography, 2014; COD 2300450). The relaxed volume is 0.2% smaller. In the measured cell, the relaxed fractional coordinates put every atom within 0.01 Å of its measured place."], "notes_on_the_results": {"notes": ["Relaxed ZnO: space group P6_3mc, 4 atoms in the primitive cell, 11.88 Å³ per atom, 5.69 g/cm³", "Neighbours: Zn has 4 O (3 at 1.97 and 1 at 1.98 Å) [ZnO₄ tetrahedron]. O has 4 Zn (3 at 1.97 and 1 at 1.98 Å). The shortest Zn–Zn distance is 3.22 Å.", "Formation energy: −1.503 eV per atom, from hcp Zn (space group P6_3/mmc) and O₂ molecules.", "Magnetism: no moments survive from a start with parallel spins.", "Band gap (vdW-DF-cx): 0.77 eV, direct, at Γ."]}, "run_times": {"this_calculation": ["VASP, vdW-DF-cx single point, 3 runs (4 atoms): from 19 s (486 k-points) to 22 s (144 k-points, spin-polarised, light settings) on 16 vCPUs (AMD EPYC), summing to 61 s.", "The learned potential PET-OMat, finite-difference Hessian to precondition DFT's relaxation (4 atoms): 8 s on 4 vCPUs (AMD EPYC).", "VASP, vdW-DF-cx relaxation (4 atoms, 245 k-points, 3 steps): 44 s on 16 vCPUs (AMD EPYC).", "VASP, vdW-DF-cx single point with band energies (4 atoms, 486 k-points, bands at 221 k-points): 38 s on 16 vCPUs (AMD EPYC).", "Together these used 39 vCPU-minutes."]}}